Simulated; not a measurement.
{"formula": "Sr2Y2Ge2O", "space_group": "I4/mmm", "property": "optical response and colour of a metal", "method": {"name": "r²SCAN", "program": "dft", "known_error": "In our tests on 21 metals, its reflectance near 633 nm missed the measured one by 4 percentage points in the median, but by 19 to 28 in copper, TiN and AuAl₂, and in an earlier test by 38 in VN."}, "notes": ["The spectrum is that of independent particles, without local fields or spin–orbit coupling. The free electrons' damping isn't calculated, but taken as 0.1 eV. The transitions between bands are smeared by 0.1 eV, and their lifetimes, which would smooth peaks and dips, are left out.", "A reflectance is a flat surface's at normal incidence, and the colour is that of its mirror reflection in daylight. They and ε are means over polarisations. The film is free-standing and has that mean ε, and the sunlight is AM1.5G. The sphere is far smaller than the wavelength, and a value for a range is a mean over photon energy. The dip is the lowest clear local minimum from 390 to 750 nm, and its place is only rough."], "caution": "Some of these results are doubtful; see the notes after them.", "values": {"unscreened_plasma_energy_of_free_electrons_eV": null, "polarisation_of_plasmon_and_onset": "none, as they are those of the mean ε", "lowest_plasmon_eV": null, "interband_onset_eV": null, "reflectance_percent": {"450 nm": 45, "550 nm": 35, "633 nm": 39, "650 nm": 40}, "permittivity_at_633_nm": {"ε1": 5.6, "ε2": 12}, "dip_in_reflectance": {"wavelength_nm": 570, "reflectance_percent": 33}, "interband_ε2": {"0.5 eV": 15, "0.75 eV": 11, "1 eV": 9.8, "1.25 eV": 11, "1.5 eV": 10, "2 eV": 11, "3 eV": 8.6, "5 eV": 5.3}, "colour_CIELAB": {"L*": 67, "a*": 2, "b*": -9, "C*": 9}, "sunlight_absorbed_by_an_opaque_piece_percent": 61, "daylight_through_a_10_nm_film_percent": 39, "width_of_hyperbolic_range_eV": 0.0, "absorption_of_a_small_sphere_in_water_um2_per_um3": {"400 to 700 nm": 16, "700 to 1350 nm": 5.0}, "mean_interband_ε2_from_800_to_2500_nm": 11}, "structure": {"cell": {"a": 4.645, "c": 16.532}, "sites": [["Sr", "4e", 0, 0, 0.1755], ["Y", "4c", 0, 0.5, 0], ["Ge", "4e", 0, 0, 0.3767], ["O", "2a", 0, 0, 0]], "relaxed_in": "r²SCAN", "starting_structure": "a guess, made by putting other elements into another crystal's structure, and relaxing or resizing it with learned potentials"}, "ground_state": {"method": "r²SCAN", "program": "dft", "energy_above_hull_meV_per_atom": 0, "magnetic_order": "none"}, "notes_on_the_results": {"notes": ["In this method it is a semimetal, whose few free carriers depend on how the Fermi level is smeared. Their plasma energy comes out about 0.9 eV (1.0 across c and 0.4 along c), which is too rough to count as a value, and the plasmon gets none either.", "Up to 8 eV, the mean ε₂ of the transitions between bands has local peaks of 13 at 1.8 eV, 14 at 2.6 eV and 8.2 at 5.5 eV. It is already over 1 at 0.3 eV, the lowest energy that is looked at, so no onset is given.", "At 633 nm, depending on the polarisation, it reflects 38% across c and 42% along c, a contrast of 4 points.", "Between 0.5 and 5 eV, a small sphere of it in water absorbs with its most prominent peak at 4.88 eV, where its cross-section for each volume is 67 μm² per μm³ and ε is −0.23 + 5.7i for the polarisation that absorbs most. The sphere's plasmon needs ε₁ near −3.5 and a small ε₂.", "From 4.27 eV to 4.58 eV, ε₁ is negative for one polarisation and positive for another, and that is the widest of several such stretches. But to count as hyperbolic it has to be larger in size than ε₂ in both, and no such range is 0.05 eV wide. Within that stretch it comes nearest at 4.44 eV, where ε is 1.4 + 6.6i across c and −1.5 + 6.6i along c.", "The remaining notes are on the crystal's structure and ground state.", "The ground state's bands, in r²SCAN, touch or overlap only slightly, and that functional can close a real gap."]}, "run_times": {"this_property": ["r²SCAN single point with independent-particle optics (7 atoms, 400 k-points, 70 empty bands): 10 min on 4 vCPUs (AMD EPYC)."]}}